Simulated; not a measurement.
{"formula": "LaAg2", "space_group": "P6/mmm", "property": "orbital make-up of the electronic states", "method": {"name": "r²SCAN, with Löwdin's projections of the states", "program": "our DFT code", "known_error": "In our tests on 61 crystals, our DFT code and VASP agreed within 0.05 eV on a centre and 1 point on a share nine times in ten, but another choice of orbitals often changes a share by 10 to 60% of itself, and typically moves a centre by 0.1 eV, or by 0.3 for an early metal's d and 0.7 for a metal's p."}, "notes": ["Our DFT code projects the states on free atoms' orbitals, made orthogonal by Löwdin's method, and our own script averages over energy, so counts and shares are approximate.", "A shell's centre is the mean energy of the middle 80% of its filled states, over all its element's atoms, and its marks are the means around their 10% and 90% points. Its count includes its share of the bonds, so a formally empty shell has one too.", "Energies are from the Fermi level, and states are counted down to −12 eV, or −17 for La 5d. A shell may have gaps between its marks, so its centre is a mean and needn't be a level. Weight in a distant band can pull a mark far out, and the centre too.", "Densities of states are of both spins, and are converged to about 5%, except beside narrow peaks and in dips. Those at the Fermi level are averaged over about 0.1 eV, so beside a steep edge they take in its tail.", "The rest of the states lies in shells that aren't named, such as most elements' outer s, or in no orbital, as between the atoms. Most metals' empty p shells aren't projected on, so their neighbours' counts and shares take in part of that weight.", "The d shell of La is wide enough to take in part of the neighbours' states, so its weight in the filled states and at the Fermi level can be too high.", "The f shell of La is empty in the free atom, so its count is mixed in from other states, and its weight in the filled states and at the Fermi level depends much on the projection."], "caution": "The crystal's structure or ground state is in some doubt; see the notes after the results.", "values": {"filled_shells": {"La 5d": {"electrons_per_atom": 2.3, "centre_eV": -2.0, "lower_mark_eV": -5.4, "upper_mark_eV": -0.2}, "La 4f": {"electrons_per_atom": 0.1, "centre_eV": -1.82, "lower_mark_eV": -5.5, "upper_mark_eV": -0.1}, "Ag 4d": {"electrons_per_atom": 9.8, "centre_eV": -5.06, "lower_mark_eV": -5.9, "upper_mark_eV": -4.2}}, "states_at_the_fermi_level_per_eV_per_atom": 0.77, "mean_states_per_eV_per_atom_in_ranges_from_the_fermi_level": {"−1.5 to 0 eV": 0.43, "−0.3 to 0 eV": 0.8, "0 to 0.3 eV": 0.79, "0 to 1.5 eV": 0.94}, "shares_at_the_fermi_level_percent": {"La 5d": 60, "La 4f": 7, "Ag 4d": 4, "the rest": 30}, "states_at_the_fermi_level_per_eV_per_atom_of_its_element": {"La 5d": 1.4, "La 4f": 0.16, "Ag 4d": 0.041}}, "structure": {"cell": {"a": 4.793, "c": 3.734}, "sites": [["La", "1a", 0, 0, 0], ["Ag", "2d", "1/3", "2/3", 0.5]], "relaxed_in": "r²SCAN", "starting_structure": "a calculated one from the Alexandria database"}, "ground_state": {"method": "r²SCAN", "program": "our DFT code", "energy_above_hull_meV_per_atom": 7, "magnetic_order": "none"}, "notes_on_the_results": {"notes": ["Within 1.5 eV of the Fermi level the density of states, per eV and atom and averaged over about 0.1 eV, is highest (1.38) at +1.05 eV. Within 1.5 eV of the Fermi level it is lowest (0.25) at −0.65 eV.", "The remaining notes are on the crystal's structure and ground state.", "The crystal lies 7 meV per atom above another structure of this formula, one from the Materials Project in space group Imma."]}, "run_times": {"this_property": ["Our DFT code, r²SCAN single point with density of states (3 atoms, 810 k-points, 4,608-point k-mesh for the density of states): 18 s on 4 vCPUs (AMD EPYC)."]}}